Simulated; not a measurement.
{"formula": "CaCuAs", "space_group": "P6_3/mmc", "property": "infrared spectrum", "method": {"name": "r²SCAN, from the harmonic vibrations at Γ and the Born charges", "program": "dft", "known_error": "In our tests of r²SCAN on 200 measured infrared and Raman lines of 41 crystals, half of the frequencies were within 1.6% and nine in ten within 7%, soft ones worst, but no intensity was compared with a measurement."}, "notes": ["By symmetry, the optical modes are 2E2g, seen in Raman spectra alone; 2A2u + 2E1u, seen in infrared spectra alone; and 2B1g + B2u + E2u, seen in neither.", "The lines are at their harmonic, transverse frequencies. Stability away from Γ wasn't calculated. Intensities are areas, averaged over directions and for a mole of the formula as it's written. A relative one has the largest as 100, and is null where symmetry forbids the line. Brackets give the direction of the field that is absorbed. Only the main shares of the kinetic energy are given. A line with no motion named may still stretch bonds."], "caution": "Some of these results are doubtful; see the notes after them.", "values": {"infrared_active_lines": 4, "strongest_line_cm-1": null}, "structure": {"cell": {"a": 4.158, "c": 7.945}, "sites": [["Ca", "2a", 0, 0, 0], ["Cu", "2c", "1/3", "2/3", 0.25], ["As", "2d", "1/3", "2/3", 0.75]], "relaxed_in": "r²SCAN", "starting_structure": "a calculated one from the Materials Project"}, "ground_state": {"method": "r²SCAN", "program": "dft", "energy_above_hull_meV_per_atom": 0, "magnetic_order": "none"}, "notes_on_the_results": {"notes": ["In r²SCAN the gap is only 0.12 eV, under the 0.3 eV that we ask of an infrared spectrum. So the spectrum's numbers are only as calculated, and none but the number of lines counts as a value.", "The second strongest line, at 176 cm⁻¹, is 95% as strong as the strongest, so a small error could make them change places.", "The Born charges, as means over directions and each element's atoms, are 2.49 for Ca, 0.43 for Cu and −2.93 for As.", "The remaining notes are on the crystal's structure and ground state.", "In r²SCAN, a gap as narrow as this crystal's is often half the real one, or less."]}, "run_times": {"this_property": ["r²SCAN DFPT Γ-point phonons, permittivity and Born charges with their ground state (6 atoms, 256 k-points, 256-point k-mesh for the density and further k-points of its own for the field's response): 41 s on 16 vCPUs (AMD EPYC)."]}}